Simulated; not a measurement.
{"formula": "V3Ir", "space_group": "Pm-3n", "property": "sound speeds, the Debye temperature, and rough estimates of the thermal conductivity", "method": {"name": "Christoffel's equation for sound, starting from the crystal as relaxed in PBE+D3", "program": "dft", "run_in": "PBE+D3", "by_quantity": ["Debye temperature, longitudinal speed of sound, transverse speed of sound: PBE+D3, from the elastic constants"], "in_general": "The elastic constants, from strained cells in the ground state's own method, give the speeds and the Debye temperature. Cahill's model gives the conductivity of a glass, and Slack's formula a rough one for the crystal, with no scattering calculated and the anharmonicity guessed from Poisson's ratio. In our test on 51 measured crystals, with r²SCAN's elastic constants, Slack's was typically off by a factor of 2.6, either way. The ground state's own program gives the stresses. Our own scripts fit the elastic constants to them, and apply the published formulas."}, "values": {"longitudinal_sound_speed_of_a_polycrystal_in_km/s": 6.35, "shear_sound_speed_of_a_polycrystal_in_km/s": 3.51, "Debye_mean_of_the_sound_speeds_in_km/s": 3.9, "highest_sound_speed_in_any_direction_in_km/s": 6.73, "lowest_sound_speed_in_any_direction_in_km/s": 3.21, "acoustic_impedance_of_a_polycrystal_in_MRayl": 68.9, "Debye_temperature_from_the_elastic_constants_in_K": 491, "least_lattice_thermal_conductivity_at_300_K_by_Cahill's_model_in_W/(m_K)": 1.12, "lattice_thermal_conductivity_at_300_K_by_Slack's_formula_in_W/(m_K)": null}, "structure": {"cell": {"a": 4.727}, "sites": [["V", "6c", 0.25, 0, 0.5], ["Ir", "2a", 0, 0, 0]], "relaxed_in": "PBE+D3", "starting_structure": "a measured one from the Crystallography Open Database"}, "notes_on_the_results": {"notes": ["Sound, from the elastic constants by the DFT code's PBE+D3: in a polycrystal 6.35 km/s lengthwise and 3.51 in shear, from a bulk modulus of 259 GPa, a shear modulus of 134 GPa and a density of 10.85 g/cm³. Its acoustic impedance is 68.9 MRayl.", "The three waves' speeds in km/s are 6.73, 3.21 and 3.21 along a. Over all directions they range from 3.21 to 6.73.", "Debye temperature: 491 K, from a mean speed of 3.90 km/s, which is over the single crystal's directions and weights the slowest waves most.", "Cahill's model gives 1.12 W/(m K) at 300 K for the conductivity that its lattice would have as a glass, which is roughly the least that it could have.", "In PBE+D3 it is a metal, whose electrons carry and scatter heat, so Slack's estimate is left out."]}, "run_times": {"this_calculation": ["PBE+D3 relaxation in a fixed cell for the elastic constants, 2 runs (8 atoms, 14×14×14 k-mesh): 23 s (3 steps) and 30 s (4 steps) on 16 vCPUs (AMD EPYC)."]}}